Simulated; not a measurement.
{"series": "A free film of monoclinic (P2₁/c) Hf0.5Zr0.5O2 with (-111) faces, at its crystal's own lattice, bare", "what_changes": "the thickness", "about": "These values are gathered from the members' own records, and the series may have further members that aren't given here. A pair of members is compared in the methods that have both. The methods disagree on it if two put it in opposite orders, each by more than any stated margin, and it's otherwise too close to tell if one is within that margin. Signs are counted likewise. A percentage is null where the mean size is within the margin. Agreement between methods doesn't show that they're right.", "quantities": [{"quantity": "the mean surface energy of its two faces, in J/m²", "methods_and_checks": ["Single points, in VASP unless another code is named, on r²SCAN+rVV10 structures that the learned potential PET-MAD searched, at 0 K with static nuclei. One-shot HSE06 is HSE06's energy and levels on r²SCAN+rVV10's orbitals, without self-consistency. r²SCAN+rVV10's bare surface energies, as means over Wulff shapes, against 17 measured on oxides, nearly all by calorimetry on powders: 28% off on average (our mark is 25%), and 7 are too large in size; the changes between them are 79% off (mark 50%), and 37 of 49 go the right way. This missed our marks. The measurements disagree too: monoclinic ZrO2 has 3.45 J/m² by its heat of solution (Radha et al., 2009), and 1.93 by that of adsorbing water (Drazin and Castro, 2015). r²SCAN+rVV10's shifts of the outer atoms, against 18 from diffraction on TiO2, Al2O3, MgO and ZnO: 64% off on average (our mark is 40%), and 12 are too large in size; 16 of 18 have the right sign. This missed our marks. A search with twice the effort, from another seed, found a lower form, by over 0.02 J/m², in 0 of 40 bare films that keep their phase. The largest gain was 0.00 J/m², or 0% of their mean surface energy. The records give the forms so found, but a film with no such start may have missed as much."], "members": [{"member": "2 layers", "r²SCAN+rVV10": 1.384, "r²SCAN": 1.166, "PBEsol": 1.099, "LDA": 1.312, "one-shot HSE06": 1.054, "HSE06": 1.052}, {"member": "3 layers", "r²SCAN+rVV10": 1.427, "r²SCAN": 1.199, "PBEsol": 1.129, "LDA": 1.344, "one-shot HSE06": 1.086, "HSE06": 1.084}, {"member": "4 layers", "r²SCAN+rVV10": 1.427, "r²SCAN": 1.195, "PBEsol": 1.126, "LDA": 1.342, "one-shot HSE06": 1.083, "HSE06": 1.08, "PBEsol in Quantum ESPRESSO": 1.139}, {"member": "5 layers", "r²SCAN+rVV10": 1.429, "r²SCAN": 1.196, "PBEsol": 1.127, "LDA": 1.342, "one-shot HSE06": 1.082}, {"member": "6 layers", "r²SCAN+rVV10": 1.429, "r²SCAN": 1.196, "PBEsol": 1.126, "LDA": 1.34, "one-shot HSE06": 1.083}, {"member": "8 layers", "r²SCAN+rVV10": 1.428, "r²SCAN": 1.195, "PBEsol": 1.125, "LDA": 1.34, "one-shot HSE06": 1.08}, {"member": "10 layers", "r²SCAN+rVV10": 1.427, "r²SCAN": 1.193, "PBEsol": 1.124, "LDA": 1.339, "one-shot HSE06": 1.078}], "agreement": {"margin": 0.02, "all methods": {"on_each_member's_sign": {"agree": 7, "disagree": 0}, "on_each_pair's_order": {"agree": 6, "disagree": 0, "too_close_to_tell": 15}}, "r²SCAN against r²SCAN+rVV10": {"on_each_member's_sign": {"agree": 7, "disagree": 0}, "on_each_pair's_order": {"agree": 6, "disagree": 0, "too_close_to_tell": 15}, "mean_difference": -0.23, "mean_absolute_difference_as_percent_of_the_mean_size": 16.2, "mean_absolute_difference_in_changes_between_members_as_percent_of_their_mean_size": null}, "PBEsol against r²SCAN+rVV10": {"on_each_member's_sign": {"agree": 7, "disagree": 0}, "on_each_pair's_order": {"agree": 6, "disagree": 0, "too_close_to_tell": 15}, "mean_difference": -0.299, "mean_absolute_difference_as_percent_of_the_mean_size": 21.1, "mean_absolute_difference_in_changes_between_members_as_percent_of_their_mean_size": null}, "LDA against r²SCAN+rVV10": {"on_each_member's_sign": {"agree": 7, "disagree": 0}, "on_each_pair's_order": {"agree": 6, "disagree": 0, "too_close_to_tell": 15}, "mean_difference": -0.0846, "mean_absolute_difference_as_percent_of_the_mean_size": 5.9, "mean_absolute_difference_in_changes_between_members_as_percent_of_their_mean_size": null}, "one-shot HSE06 against r²SCAN+rVV10": {"on_each_member's_sign": {"agree": 7, "disagree": 0}, "on_each_pair's_order": {"agree": 6, "disagree": 0, "too_close_to_tell": 15}, "mean_difference": -0.344, "mean_absolute_difference_as_percent_of_the_mean_size": 24.2, "mean_absolute_difference_in_changes_between_members_as_percent_of_their_mean_size": null}, "HSE06 against r²SCAN+rVV10": {"on_each_member's_sign": {"agree": 3, "disagree": 0}, "on_each_pair's_order": {"agree": 2, "disagree": 0, "too_close_to_tell": 1}, "mean_difference": -0.341, "mean_absolute_difference_as_percent_of_the_mean_size": 24.1, "mean_absolute_difference_in_changes_between_members_as_percent_of_their_mean_size": 34.9}}}, {"quantity": "the film's energy over the compound's usual crystal, in meV per cation", "methods_and_checks": ["Single points, in VASP unless another code is named, on r²SCAN+rVV10 structures that the learned potential PET-MAD searched, at 0 K with static nuclei. One-shot HSE06 is HSE06's energy and levels on r²SCAN+rVV10's orbitals, without self-consistency. r²SCAN+rVV10's bare surface energies, as means over Wulff shapes, against 17 measured on oxides, nearly all by calorimetry on powders: 28% off on average (our mark is 25%), and 7 are too large in size; the changes between them are 79% off (mark 50%), and 37 of 49 go the right way. This missed our marks. The measurements disagree too: monoclinic ZrO2 has 3.45 J/m² by its heat of solution (Radha et al., 2009), and 1.93 by that of adsorbing water (Drazin and Castro, 2015). r²SCAN+rVV10's shifts of the outer atoms, against 18 from diffraction on TiO2, Al2O3, MgO and ZnO: 64% off on average (our mark is 40%), and 12 are too large in size; 16 of 18 have the right sign. This missed our marks. A search with twice the effort, from another seed, found a lower form, by over 0.02 J/m², in 0 of 40 bare films that keep their phase. The largest gain was 0.00 J/m², or 0% of their mean surface energy. The records give the forms so found, but a film with no such start may have missed as much."], "members": [{"member": "2 layers", "r²SCAN+rVV10": 949.7, "r²SCAN": 799.8, "PBEsol": 753.8, "LDA": 900.4, "one-shot HSE06": 723.1, "HSE06": 721.5}, {"member": "3 layers", "r²SCAN+rVV10": 652.5, "r²SCAN": 548.4, "PBEsol": 516.4, "LDA": 614.6, "one-shot HSE06": 496.8, "HSE06": 495.7}, {"member": "4 layers", "r²SCAN+rVV10": 489.3, "r²SCAN": 410.1, "PBEsol": 386.3, "LDA": 460.3, "one-shot HSE06": 371.5, "HSE06": 370.6}, {"member": "5 layers", "r²SCAN+rVV10": 392.1, "r²SCAN": 328.3, "PBEsol": 309.2, "LDA": 368.2, "one-shot HSE06": 297.0}, {"member": "6 layers", "r²SCAN+rVV10": 326.7, "r²SCAN": 273.5, "PBEsol": 257.5, "LDA": 306.4, "one-shot HSE06": 247.6}, {"member": "8 layers", "r²SCAN+rVV10": 245.0, "r²SCAN": 204.9, "PBEsol": 193.0, "LDA": 229.8, "one-shot HSE06": 185.3}, {"member": "10 layers", "r²SCAN+rVV10": 195.8, "r²SCAN": 163.7, "PBEsol": 154.2, "LDA": 183.7, "one-shot HSE06": 148.0}], "agreement": {"margin": 3.0, "all methods": {"on_each_member's_sign": {"agree": 7, "disagree": 0}, "on_each_pair's_order": {"agree": 21, "disagree": 0}}, "r²SCAN against r²SCAN+rVV10": {"on_each_member's_sign": {"agree": 7, "disagree": 0}, "on_each_pair's_order": {"agree": 21, "disagree": 0}, "mean_difference": -74.6, "mean_absolute_difference_as_percent_of_the_mean_size": 16.1, "mean_absolute_difference_in_changes_between_members_as_percent_of_their_mean_size": 15.7}, "PBEsol against r²SCAN+rVV10": {"on_each_member's_sign": {"agree": 7, "disagree": 0}, "on_each_pair's_order": {"agree": 21, "disagree": 0}, "mean_difference": -97.2, "mean_absolute_difference_as_percent_of_the_mean_size": 20.9, "mean_absolute_difference_in_changes_between_members_as_percent_of_their_mean_size": 20.5}, "LDA against r²SCAN+rVV10": {"on_each_member's_sign": {"agree": 7, "disagree": 0}, "on_each_pair's_order": {"agree": 21, "disagree": 0}, "mean_difference": -26.8, "mean_absolute_difference_as_percent_of_the_mean_size": 5.8, "mean_absolute_difference_in_changes_between_members_as_percent_of_their_mean_size": 5.1}, "one-shot HSE06 against r²SCAN+rVV10": {"on_each_member's_sign": {"agree": 7, "disagree": 0}, "on_each_pair's_order": {"agree": 21, "disagree": 0}, "mean_difference": -112.0, "mean_absolute_difference_as_percent_of_the_mean_size": 24.0, "mean_absolute_difference_in_changes_between_members_as_percent_of_their_mean_size": 23.7}, "HSE06 against r²SCAN+rVV10": {"on_each_member's_sign": {"agree": 3, "disagree": 0}, "on_each_pair's_order": {"agree": 3, "disagree": 0}, "mean_difference": -168.0, "mean_absolute_difference_as_percent_of_the_mean_size": 24.1, "mean_absolute_difference_in_changes_between_members_as_percent_of_their_mean_size": 23.8}}}, {"quantity": "the film's gap, in eV", "methods_and_checks": ["Single points, in VASP unless another code is named, on r²SCAN+rVV10 structures that the learned potential PET-MAD searched, at 0 K with static nuclei. One-shot HSE06 is HSE06's energy and levels on r²SCAN+rVV10's orbitals, without self-consistency. The crystals' ionisation energies in HSE06, one-shot or self-consistent, against 9 from photoemission on oxides and GaN: 7% off on average (our mark is 10%), and 3 are too large in size; the changes between them are 71% off (mark 50%), and 24 of 27 go the right way. This missed our marks. A search with twice the effort, from another seed, found a lower form, by over 0.02 J/m², in 0 of 40 bare films that keep their phase. The largest gain was 0.00 J/m², or 0% of their mean surface energy. The records give the forms so found, but a film with no such start may have missed as much. One-shot gaps are wider than self-consistent ones by 10% in TiO2, 32% in CeO2, and within 5% of them in our other compounds that had both."], "members": [{"member": "2 layers", "r²SCAN+rVV10": 4.25, "one-shot HSE06": 5.46, "HSE06": 5.35}, {"member": "3 layers", "r²SCAN+rVV10": 4.17, "one-shot HSE06": 5.37, "HSE06": 5.26}, {"member": "4 layers", "r²SCAN+rVV10": 4.04, "one-shot HSE06": 5.24, "HSE06": 5.13}, {"member": "5 layers", "r²SCAN+rVV10": 3.98, "one-shot HSE06": 5.18}, {"member": "6 layers", "r²SCAN+rVV10": 3.95, "one-shot HSE06": 5.15}, {"member": "8 layers", "r²SCAN+rVV10": 3.9, "one-shot HSE06": 5.1}, {"member": "10 layers", "r²SCAN+rVV10": 3.88, "one-shot HSE06": 5.08}], "agreement": {"margin": 0.05, "all methods": {"on_each_member's_sign": {"agree": 7, "disagree": 0}, "on_each_pair's_order": {"agree": 18, "disagree": 0, "too_close_to_tell": 3}}, "one-shot HSE06 against r²SCAN+rVV10": {"on_each_member's_sign": {"agree": 7, "disagree": 0}, "on_each_pair's_order": {"agree": 18, "disagree": 0, "too_close_to_tell": 3}, "mean_difference": 1.2, "mean_absolute_difference_as_percent_of_the_mean_size": 29.9, "mean_absolute_difference_in_changes_between_members_as_percent_of_their_mean_size": 1.7}, "HSE06 against r²SCAN+rVV10": {"on_each_member's_sign": {"agree": 3, "disagree": 0}, "on_each_pair's_order": {"agree": 3, "disagree": 0}, "mean_difference": 1.09, "mean_absolute_difference_as_percent_of_the_mean_size": 26.3, "mean_absolute_difference_in_changes_between_members_as_percent_of_their_mean_size": 4.8}}}, {"quantity": "the crystal's ionisation energy through the film's faces, as their mean, in eV", "methods_and_checks": ["Single points, in VASP unless another code is named, on r²SCAN+rVV10 structures that the learned potential PET-MAD searched, at 0 K with static nuclei. One-shot HSE06 is HSE06's energy and levels on r²SCAN+rVV10's orbitals, without self-consistency. The crystals' ionisation energies in HSE06, one-shot or self-consistent, against 9 from photoemission on oxides and GaN: 7% off on average (our mark is 10%), and 3 are too large in size; the changes between them are 71% off (mark 50%), and 24 of 27 go the right way. This missed our marks. A search with twice the effort, from another seed, found a lower form, by over 0.02 J/m², in 0 of 40 bare films that keep their phase. The largest gain was 0.00 J/m², or 0% of their mean surface energy. The records give the forms so found, but a film with no such start may have missed as much. One-shot gaps are wider than self-consistent ones by 10% in TiO2, 32% in CeO2, and within 5% of them in our other compounds that had both."], "members": [{"member": "2 layers", "r²SCAN+rVV10": 7.02, "one-shot HSE06": 7.75, "HSE06": 7.72}, {"member": "3 layers", "r²SCAN+rVV10": 7.2, "one-shot HSE06": 7.93, "HSE06": 7.89}, {"member": "4 layers", "r²SCAN+rVV10": 7.21, "one-shot HSE06": 7.94, "HSE06": 7.9}, {"member": "5 layers", "r²SCAN+rVV10": 7.21, "one-shot HSE06": 7.94}, {"member": "6 layers", "r²SCAN+rVV10": 7.21, "one-shot HSE06": 7.94}, {"member": "8 layers", "r²SCAN+rVV10": 7.22, "one-shot HSE06": 7.95}, {"member": "10 layers", "r²SCAN+rVV10": 7.23, "one-shot HSE06": 7.95}], "agreement": {"margin": 0.05, "all methods": {"on_each_member's_sign": {"agree": 7, "disagree": 0}, "on_each_pair's_order": {"agree": 6, "disagree": 0, "too_close_to_tell": 15}}, "one-shot HSE06 against r²SCAN+rVV10": {"on_each_member's_sign": {"agree": 7, "disagree": 0}, "on_each_pair's_order": {"agree": 6, "disagree": 0, "too_close_to_tell": 15}, "mean_difference": 0.729, "mean_absolute_difference_as_percent_of_the_mean_size": 10.1, "mean_absolute_difference_in_changes_between_members_as_percent_of_their_mean_size": 4.5}, "HSE06 against r²SCAN+rVV10": {"on_each_member's_sign": {"agree": 3, "disagree": 0}, "on_each_pair's_order": {"agree": 2, "disagree": 0, "too_close_to_tell": 1}, "mean_difference": 0.693, "mean_absolute_difference_as_percent_of_the_mean_size": 9.7, "mean_absolute_difference_in_changes_between_members_as_percent_of_their_mean_size": 5.3}}}, {"quantity": "the mean surface stress, in N/m", "methods_and_checks": ["Single points, in VASP unless another code is named, on r²SCAN+rVV10 structures that the learned potential PET-MAD searched, at 0 K with static nuclei. One-shot HSE06 is HSE06's energy and levels on r²SCAN+rVV10's orbitals, without self-consistency. It hasn't been checked against measurements. A search with twice the effort, from another seed, found a lower form, by over 0.02 J/m², in 0 of 40 bare films that keep their phase. The largest gain was 0.00 J/m², or 0% of their mean surface energy. The records give the forms so found, but a film with no such start may have missed as much."], "members": [{"member": "2 layers", "r²SCAN+rVV10": 3.07}, {"member": "3 layers", "r²SCAN+rVV10": 3.01}, {"member": "4 layers", "r²SCAN+rVV10": 3.05}, {"member": "5 layers", "r²SCAN+rVV10": 3.01}, {"member": "6 layers", "r²SCAN+rVV10": 2.99}, {"member": "8 layers", "r²SCAN+rVV10": 3.02}, {"member": "10 layers", "r²SCAN+rVV10": 3.01}]}]}